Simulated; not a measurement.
{"formula": "Fe4Te3Se", "space_group": "C2", "property": "magnetic ground state among collinear orders", "method": {"name": "r²SCAN+rVV10", "program": "dft", "known_error": "On insulators without a U in our tests, it told rightly whether a magnet has a net moment or is an antiferromagnet in 124 of 135, missed measured ordered moments by 0.4 μB on average, and gave an order to 9 of 22 that really have none. Its competing phases and elements may have used any of our builds. Put on one zero, their energies agreed within 0.13 meV per atom in nine of ten, but about one magnetic run in fifty ended in another state."}, "notes": ["The moments are spins alone, and a site's is that within a sphere whose radius is about 0.4 of its atom's shortest bond.", "A label such as Fe2 counts that element's sites, in the structure's order.", "The values with spin–orbit coupling rest on a further run, with no atom moved and the spins started along c. All the others leave it out.", "In square sheets of Fe in tetrahedra, r²SCAN gives moments that are too large, and often a gap. Real crystals with such sheets are mostly metals, with smaller moments or, as in FeSe and LiFeAs, no magnetic order."], "caution": "Some of these results are doubtful; see the notes after them.", "values": {"magnetic_order": "antiferromagnetic", "kind_of_order_is_decided_in_this_method": true, "net_moment_μB_per_formula_unit": 0.0, "site_moments_μB": {"Fe2": [3.05, -3.05], "Fe1": [3.04, -3.04], "Fe3": [3.03, -3.03]}, "with_spin_orbit": {"sizes_of_spin_moments_μB": {"Fe": 3.03}}, "without_it_on_the_same_k_points": {"sizes_of_spin_moments_μB": {"Fe": 3.03}}, "list_of_orders": [{"order": "the ground state's order (spins opposed in half of the Fe1–Fe3 pairs at 2.81 Å, half of the Fe2–Fe3 pairs at 2.84 Å and all of the Fe1–Fe2 pairs at 6.06 Å)", "energy_meV_per_magnetic_atom": -287}, {"order": "spins opposed in half of the Fe1–Fe3 pairs at 2.81 Å, half of the Fe2–Fe3 pairs at 2.84 Å and none of the Fe1–Fe2 pairs at 6.06 Å", "energy_meV_per_magnetic_atom": -286}, {"order": "spins opposed in all of the Fe1–Fe3 pairs at 2.81 Å, none of the Fe2–Fe3 pairs at 2.84 Å and all of the Fe1–Fe2 pairs at 6.06 Å", "energy_meV_per_magnetic_atom": -108}, {"order": "parallel spins", "energy_meV_per_magnetic_atom": 0}]}, "structure": {"cell": {"a": 7.985, "b": 12.174, "c": 3.996, "beta": 93.63}, "sites": [["Fe", "2a", 0, 0, 0], ["Fe", "2a", 0, 0.4981, 0], ["Fe", "4c", 0.2477, 0.9988, 0.5029], ["Te", "2b", 0, 0.6351, 0.5], ["Te", "4c", 0.2494, 0.3612, 0.9953], ["Se", "2b", 0, 0.1149, 0.5]], "relaxed_in": "r²SCAN+rVV10", "starting_structure": "a calculated one from the Materials Project"}, "ground_state": {"method": "r²SCAN+rVV10", "program": "dft", "energy_above_hull_meV_per_atom": 6}, "notes_on_the_results": {"notes": ["By their coarse meshes of k-points, the list's energies can be several meV off.", "The crystal's relaxation began in space group Amm2 with 8 atoms in the primitive cell, and didn't keep that symmetry.", "The crystal lies 6 meV per atom above another structure of this formula, one from the Materials Project in space group Imm2.", "Spins are parallel out to 2.74 Å, and opposed in all of the Fe1–Fe3 pairs at 2.89 Å and in all of the Fe2–Fe3 pairs at 2.93 Å.", "This is the lowest state found from 31 collinear starts. The list's distances and energies, per Fe, are from rougher runs with fewer k-points, on one structure from earlier in the search, far from the final one. With the two compared states relaxed and with the full k-points, this state lies 175 meV per Fe below parallel spins. The list leaves out further states, from −74 up. In the list, the states at −108 and 0 are metals."]}}